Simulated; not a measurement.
{"formula": "Ag2BeSnSe4", "space_group": "I-42m", "property": "point defect", "of": {"defect": "F on Se's site"}, "method": {"name": "HSE06 supercell at one k-point, with the atoms held where r²SCAN+rVV10 left them after a search in PBEsol, and corrected for its size", "program": "VASP 6.6.1, with our DFT code for the band gap and the permittivities, and pydefect 0.10.1 for the correction"}, "notes": ["Charges from +1 to −1 were calculated, in a supercell of 48 atoms whose images lie 10.8 Å apart. There, at one mean-value k-point, away from Γ, VASP relaxed eleven defect structures with PBEsol, and then, with r²SCAN+rVV10, the best at each charge that the defect held. A relaxation stops, often at its first step in the second functional, once it is predicted to gain under 4 meV more in the first or 8 meV in the second, and that gain is counted. One that runs out of steps may have up to 50 meV left. The size correction (after Kumagai and Oba) uses a static permittivity of 9.5 to 12.0 by axis, from our DFT code's perturbation theory with r²SCAN. That functional gives this crystal a direct gap of only 0.19 eV, so the permittivity is a rough one, from a coarse k-mesh that avoids the points of high symmetry.", "Only the nearest neighbours are listed, so longer bonds may be left out.", "The remaining notes are on the crystal's structure and ground state.", "The ground state's two gaps alone don't show whether spin–orbit coupling has inverted the bands.", "r²SCAN+rVV10 puts Cu's and Ag's filled d levels too high, so such a compound's gap is typically 0.6 to 1.1 eV too narrow, and can close."], "caution": "Some of these results are doubtful; see the notes after them.", "structure": {"cell": {"a": 5.52, "c": 12.643}, "sites": [["Ag", "4d", 0, 0.5, 0.25], ["Be", "2a", 0, 0, 0], ["Sn", "2b", 0, 0, 0.5], ["Se", "8i", 0.2254, 0.2254, 0.1116]], "relaxed_in": "r²SCAN+rVV10", "starting_structure": "a calculated one, made by putting other elements into a structure from the Materials Project or the Crystallography Open Database and relaxing it with the learned potential PET-OMat"}, "values": {"host_band_gap_eV": 0.72, "stable_charges": null, "transition_levels": [{"charges": "0/-1", "above_valence_band_eV": null, "below_conduction_band_eV": null}]}, "ground_state": {"method": "r²SCAN+rVV10", "program": "our DFT code", "energy_above_hull_meV_per_atom": 54, "magnetic_order": "none"}, "notes_on_the_results": {"notes": ["VASP then ran HSE06 on two of the defect's structures and on the perfect cell, with the atoms held. Those are the states that were stable in r²SCAN or might become so, and the hybrid hasn't tested any other charge. The valence-band top is the perfect cell's highest level, moved by r²SCAN's step from its k-point to the true top, and the gap of 0.7 eV is HSE06's by our DFT code. These values leave out spin–orbit coupling, which narrows the ground state's gap by 0.06 eV.", "As the Fermi level rises through the gap, the defect's charge seems to go from 0 to −1. (0/−1) isn't settled, and came out shallow: no deeper state of its hole was found, and a hydrogen-like model with a calculated band mass of 0.46 free-electron masses binds it by roughly 0.05 eV. No positive state was found to be stable in the gap.", "Counting from the valence-band top, the study from r²SCAN+rVV10's energies, in the same gap, has (0/−1) shallow, about 0.05 eV from the valence-band top by a hydrogen-like model. Not all of that study's levels are settled.", "At a charge of −1, it has 1 Be at 1.47 Å and 1 Sn at 2.66 Å, where Se had 1 Be at 2.26 Å, 1 Sn at 2.57 Å and 2 Ag at 2.63 Å (of which 2 Ag are now 2.86 to 2.88 Å away), and lies 1.0 Å off the site, and 2 Ag atoms have moved 0.9 Å off their sites.", "In HSE06 some of the charge is in a band at a charge of 0, so that state is left out.", "These further numbers aren't settled. A state at a charge of 0 isn't counted, since some of the charge is in a band. If it is counted, then by HSE06's own states, at 0 and −1, (0/−1) lies 0.17 eV above the valence-band top. The energy of so spread a hole depends on the cell. At its one k-point, the perfect crystal's highest filled level lies 0.08 eV below the valence-band top, and the hole gains up to 0.11 eV by exchange with itself.", "The study in r²SCAN has this doubt. By a count of its electrons it could be a donor, but no run at a positive charge gave a state that is counted. r²SCAN's valence band lies above HSE06's, and may cover a donor level. So any level near that band may be wrong, and a positive charge may be stable."], "on_the_method": {"known_error": "Twenty donors' levels were 0.13 eV from measured ones on average, but the eight deeper than 0.1 eV were 0.3 off and the worst 1.2."}}, "run_times": {"this_property": ["Our DFT code, r²SCAN single point, 2 runs (8 atoms): 7 s (75 k-points) and 14 s (200 k-points) on 4 vCPUs (AMD EPYC).", "Our DFT code, r²SCAN single point with band energies, 3 runs (8 atoms, 147 k-points): from 9 s (bands at 3 k-points) to 18 s (bands at 70 k-points) on 4 vCPUs (AMD EPYC), summing to 37 s.", "Our DFT code, HSE06 single point with band energies, 2 runs (8 atoms, 75 k-points): 51 s (bands at 1 k-point) and 80 s (bands at 3 k-points) on 16 vCPUs (AMD EPYC).", "Our DFT code, HSE06 single point (8 atoms, 75 k-points): 19 s on 16 vCPUs (AMD EPYC).", "Our DFT code, r²SCAN single point with band energies (8 atoms, 147 k-points, bands at 4 k-points): 10 s on 4 vCPUs (Intel Xeon 6975P-C).", "Our DFT code, r²SCAN DFPT permittivity and Born charges with their ground state (8 atoms, 75 k-points): 32 min on 4 vCPUs (Intel Xeon Platinum 8124M).", "Our DFT code, r²SCAN DFPT Γ-point phonons with their ground state (8 atoms, 75 k-points): 54 min on 4 vCPUs (Intel Xeon 6975P-C).", "pydefect, finite-size charge corrections, 11 runs: 2 to 3 s each on 4 vCPUs (AMD EPYC), summing to 23 s.", "Its runs, timed or not, include those on the perfect crystal, and the semilocal search for the defect's structures."]}}